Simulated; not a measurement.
{"formula": "TlAgHfSe2S", "space_group": "P2_1/m", "property": "Bader charges", "method": {"name": "r²SCAN+rVV10, with Bader's analysis of the density", "program": "our DFT code", "known_error": "In our tests on over 100 crystals, our DFT code's and VASP's mean charges of an element differed by 0.01 e in the median, and by about 0.3 e at most, in perchlorates, where our DFT code's match a calculation with all the electrons."}, "notes": ["Sites are numbered by element in the order of the structure's list, and are given only where an element's atoms differ by 0.05 e or more.", "A Bader charge is not an oxidation state: in a salt it's usually smaller, and in an alloy it also counts how the atoms share the space.", "Our own script averages the atoms' charges, and gives any maximum of the density on a bond between two like atoms of a non-metal or metalloid to those atoms.", "The values leave out spin–orbit coupling.", "The remaining notes are on the crystal's structure and ground state.", "r²SCAN+rVV10 puts Cu's and Ag's filled d levels too high, so such a compound's gap is typically 0.6 to 1.1 eV too narrow, and can close."], "structure": {"cell": {"a": 8.098, "b": 3.847, "c": 9.807, "beta": 109.28}, "sites": [["Tl", "2e", 0.2408, 0.25, 0.21], ["Ag", "2e", 0.4361, 0.25, 0.8914], ["Hf", "2e", 0.8185, 0.25, 0.3497], ["Se", "2e", 0.3999, 0.25, 0.6196], ["Se", "2e", 0.7804, 0.25, 0.071], ["S", "2e", 0.9597, 0.25, 0.6275]], "relaxed_in": "r²SCAN+rVV10", "starting_structure": "a calculated one from the Open Quantum Materials Database"}, "values": {"mean_charges_e": {"Tl": 0.63, "Ag": 0.18, "Hf": 2.14, "Se": -0.88, "S": -1.19}, "charges_of_unlike_sites_e": {"Se1": -0.94, "Se2": -0.82}, "mean_basin_volumes_Å3": {"Tl": 28.9, "Ag": 18.5, "Hf": 12.8, "Se": 29.3, "S": 25.4}}, "ground_state": {"method": "r²SCAN+rVV10", "program": "our DFT code", "energy_above_hull_meV_per_atom": 0, "magnetic_order": "none"}, "run_times": {"this_property": ["Our DFT code, r²SCAN+rVV10 single point with Bader charges (12 atoms, 140 k-points): 28 s on 16 vCPUs (Intel Xeon)."]}}